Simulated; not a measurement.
{"formula": "Cs2Mn(CO3)2", "space_group": "R-3m", "property": "Bader charges", "method": {"name": "r²SCAN+U (U = 1.7 eV on Mn), with Bader's analysis of the density", "program": "our DFT code", "known_error": "In our tests on over 100 crystals, our DFT code's and VASP's mean charges of an element differed by 0.01 e in the median, and by about 0.3 e at most, in perchlorates, where our DFT code's match a calculation with all the electrons."}, "notes": ["A Bader charge is not an oxidation state: in a salt it's usually smaller, and in an alloy it also counts how the atoms share the space.", "Our own script averages the atoms' charges, and gives any maximum of the density on a bond between two like atoms of a non-metal or metalloid to those atoms.", "The remaining notes are on the crystal's structure and ground state.", "In our tests on oxides of divalent Mn or Ni, the gap in r²SCAN with a U was mostly too narrow, by up to 1.8 eV.", "r²SCAN+U can choose the wrong magnetic order, or give one to a crystal that really has none."], "structure": {"cell": {"a": 5.409, "c": 20.589}, "sites": [["Cs", "6c", 0, 0, 0.2152], ["Mn", "3a", 0, 0, 0], ["C", "6c", 0, 0, 0.3922], ["O", "18h", 0.1379, 0.8621, 0.6064]], "relaxed_in": "r²SCAN+U (U = 1.7 eV on Mn)", "starting_structure": "a calculated one from the Alexandria database"}, "values": {"mean_charges_e": {"Cs": 0.87, "Mn": 1.65, "C": 2.33, "O": -1.34}, "mean_basin_volumes_Å3": {"Cs": 32.0, "Mn": 10.3, "C": 3.5, "O": 15.2}}, "ground_state": {"method": "r²SCAN+U", "program": "our DFT code", "energy_above_hull_meV_per_atom": 37, "magnetic_order": "antiferromagnetic"}, "run_times": {"this_property": ["Our DFT code, r²SCAN+U single point with Bader charges (22 atoms, 128 k-points, spin-polarised): 25 s on 16 vCPUs (AMD EPYC)."]}}